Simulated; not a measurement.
{"formula": "Ca2Zr3O8", "space_group": "C2/m", "property": "point defect", "of": {"defect": "interstitial H"}, "method": {"name": "DD-RSH-CAM supercell at one k-point, with the atoms held where r²SCAN left them after a search in PBEsol, and corrected for its size", "program": "VASP 6.6.1, with our DFT code for the band gap and the permittivities, and pydefect 0.10.1 for the correction", "known_error": "Hydrogen's levels were 0.13 eV from measured ones on average in eight semiconductors, though in wide gaps it came out deep where a shallow state is also seen."}, "notes": ["Charges from +1 to −1 were calculated, in a supercell of 65 atoms whose images lie 9.7 Å apart. There, at one mean-value k-point, away from Γ, VASP relaxed eleven defect structures with PBEsol, and then, with r²SCAN, the best at each charge that the defect held. A relaxation stops, often at its first step in the second functional, once it is predicted to gain under 4 meV more in the first or 8 meV in the second, and that gain is counted. One that runs out of steps may have up to 50 meV left. The size correction (after Kumagai and Oba) uses a static permittivity of 10.7 to 19.2 by axis.", "VASP then ran DD-RSH-CAM on four of the defect's structures and on the perfect cell, with the atoms held. Those are the states that were stable in r²SCAN or might become so, and the hybrid hasn't tested any other charge. The valence-band top is the perfect cell's highest level, moved by r²SCAN's step from its k-point to the true top, and the gap of 7.0 eV is DD-RSH-CAM's by our DFT code. DD-RSH-CAM's share of exact exchange falls from 100% at short range to 27% at long range, which is the inverse of the crystal's electronic permittivity, and is half way between at 0.3 Å. Where a band edge is made of d levels whose shell isn't full, DD-RSH-CAM's gap can be far too wide: by 1 to 3 eV in the monoxides from MnO to NiO (Liu et al., 2020, J. Phys.: Condens. Matter 32, 015502). In our tests it is 0.7 eV too wide in TiO₂, whose shell is empty, and in LiCoO₂, whose cobalt has no moment, it is 6.5 eV where HSE06 gives 4.2.", "Only its likeliest places were calculated, so a lower one may have been missed. Only the nearest neighbours are listed, so longer bonds may be left out.", "The remaining notes are on the crystal's structure and ground state.", "The gap in r²SCAN is typically 20 to 30% too narrow, by our tests."], "caution": "The crystal's structure or ground state is in some doubt; see the notes after the results.", "values": {"host_band_gap_eV": 7.02, "stable_charges": [1, -1], "transition_levels": [{"charges": "+1/-1", "above_valence_band_eV": 5.53, "below_conduction_band_eV": 1.48}]}, "structure": {"cell": {"a": 11.301, "b": 6.514, "c": 5.422, "beta": 111.2}, "sites": [["Ca", "4i", 0.2799, 0, 0.849], ["Zr", "2a", 0, 0, 0], ["Zr", "4h", 0, 0.2639, 0.5], ["O", "4i", 0.1017, 0, 0.4138], ["O", "4i", 0.3968, 0, 0.5687], ["O", "8j", 0.1109, 0.2185, 0.8974]], "relaxed_in": "r²SCAN", "starting_structure": "a calculated one from the Open Quantum Materials Database"}, "ground_state": {"method": "r²SCAN", "program": "our DFT code", "energy_above_hull_meV_per_atom": 59, "magnetic_order": "none"}, "notes_on_the_results": {"notes": ["As the Fermi level rises through the gap, the defect's charge goes from +1 to −1. (+1/−1) lies 5.53 eV above the valence-band top and 1.48 eV below the conduction-band bottom. It takes more than one electron at once (negative U), and there the charge 0 lies 0.90 eV higher.", "Counting from the valence-band top, the study from r²SCAN's energies, in HSE06's gap of 5.4 eV, has (+1/−1) at 4.28 eV. That puts (+1/−1) 1.12 eV below HSE06's conduction-band bottom.", "At a charge of +1, it has 1 O at 1.00 Å. At a charge of −1, it has 1 Zr at 1.94 Å, 1 Ca at 2.19 Å and 2 O at 2.23 to 2.32 Å.", "The remaining notes are on the crystal's structure and ground state.", "Learned potentials relaxed some other structures of this formula and put them higher, and DFT didn't calculate them, so one may still be lower."]}, "run_times": {"this_property": ["Our DFT code, r²SCAN DFPT permittivity and Born charges with their ground state (13 atoms, 60 k-points, further k-points of its own for the field's response): 19 s on 4 vCPUs (AMD EPYC 9R45).", "Our DFT code, RPA@r²SCAN dielectric matrix at one q-point with its ground state (13 atoms, 4 k-points, 776 empty bands, 150 eV screening cutoff): 12 s on 16 vCPUs (AMD EPYC).", "Our DFT code, DD-RSH-CAM single point (13 atoms, 30 k-points): 22 s on 16 vCPUs (AMD EPYC).", "Our DFT code, DD-RSH-CAM's screened stand-in single point with band energies (13 atoms, 30 k-points, bands at 6 k-points): 47 s on 16 vCPUs (Intel Xeon).", "Our DFT code, r²SCAN single point (13 atoms, 60 k-points): 6 s on 4 vCPUs (Intel Xeon Platinum 8488C).", "Our DFT code, HSE06 single point with band energies (13 atoms, 30 k-points, bands at 6 k-points): 40 s on 16 vCPUs (AMD EPYC).", "Our DFT code, r²SCAN single point with band energies (13 atoms, 135 k-points, bands at 4 k-points): 13 s on 4 vCPUs (Intel Xeon 6975P-C).", "Our DFT code, r²SCAN DFPT Γ-point phonons, permittivity and Born charges with their ground state (13 atoms, 60 k-points, further k-points of its own for the field's response): 16 s on 16 vCPUs (AMD EPYC).", "pydefect, finite-size charge corrections, 19 runs: 2 to 4 s each on 4 vCPUs (AMD EPYC), summing to 45 s.", "Its runs, timed or not, include those on the perfect crystal, and the semilocal search for the defect's structures."]}}